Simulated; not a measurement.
{"formula": "BaSrMgP2", "space_group": "Cmc2_1", "property": "Seebeck coefficient against doping and temperature", "of": {"carriers": "holes"}, "method": {"name": "Boltzmann equation at a constant relaxation time, on HSE06's bands with spin–orbit coupling, as our own script fitted them to its levels and r²SCAN's", "program": "The DFT code and BoltzTraP2 26.3.1", "known_error": "In our only tests with gaps over 1 eV in r²SCAN, on three oxides and TiCoSb, whose gaps reach 2.2 eV, it fell short of all 14 measured coefficients, typically by a third. Our checks add no k-points between the lines that a note describes, so a value can occasionally be off by several times what they show, above all where many bands cross near an edge, as in a supercell."}, "notes": ["Each mass is that of one parabolic band with as many holes and the same conductivity or Seebeck coefficient.", "The values without an axis are for grains of all orientations side by side.", "While one sign of carrier conducts, the coefficient depends on how the relaxation time changes with energy, and not on its length. The second set of values has scattering in proportion to the density of states, which in doped crystals missed measurements by more, nearly always falling short, and sometimes had the wrong sign.", "The highest power factor is sought among the dopings of 10¹⁷ to 10²¹ per cm³ that give the coefficient the carriers' own sign, and leave the Fermi level within 0.5 eV of the gap.", "Doping only moves the Fermi level in the static crystal's bands, which is crude at 10²¹ per cm³. Phonon drag and polarons are left out, and whether the crystal can be so doped or so heated isn't calculated.", "The remaining notes are on the crystal's structure and ground state.", "The gap in r²SCAN+rVV10 is typically 20 to 30% too narrow, by our tests."], "structure": {"cell": {"a": 4.42, "b": 17.107, "c": 7.478}, "sites": [["Ba", "4a", 0, 0.203, 0], ["Sr", "4a", 0, 0.0341, 0.3181], ["Mg", "4a", 0, 0.4084, 0.1675], ["P", "4a", 0, 0.1631, 0.5862], ["P", "4a", 0, 0.445, 0.5211]], "relaxed_in": "r²SCAN+rVV10", "starting_structure": "a calculated one from the Open Quantum Materials Database"}, "values": {"net_doping_per_cm3": [1e+18, 1e+19, 1e+20, 1e+21], "seebeck_coefficient_microvolt_per_K": {"300 K": [482, 296, 153, 52], "600 K": [624, 428, 243, 94], "900 K": [689, 492, 298, 126]}, "seebeck_coefficient_with_scattering_by_density_of_states_microvolt_per_K": {"300 K": [363, 178, 63, 23], "600 K": [505, 310, 142, 43], "900 K": [587, 390, 204, 65]}, "seebeck_coefficient_by_axis_microvolt_per_K": {"a": {"300 K": [493, 308, 162, 52], "600 K": [632, 435, 248, 100], "900 K": [698, 501, 307, 138]}, "b": {"300 K": [475, 286, 136, 74], "600 K": [622, 426, 246, 118], "900 K": [702, 505, 314, 147]}, "c": {"300 K": [477, 290, 152, 43], "600 K": [618, 421, 237, 78], "900 K": [676, 478, 284, 104]}}, "conductivity_over_relaxation_time_1e18_per_ohm_m_s": {"300 K": [0.039, 0.38, 3.4, 25], "600 K": [0.031, 0.31, 3.0, 24], "900 K": [0.027, 0.27, 2.6, 21]}, "conductivity_over_relaxation_time_by_axis_1e18_per_ohm_m_s": {"a": {"300 K": [0.042, 0.41, 3.9, 30], "600 K": [0.037, 0.37, 3.6, 29], "900 K": [0.032, 0.32, 3.2, 27]}, "b": {"300 K": [0.02, 0.19, 1.6, 12], "600 K": [0.015, 0.15, 1.4, 12], "900 K": [0.013, 0.13, 1.3, 12]}, "c": {"300 K": [0.056, 0.53, 4.5, 33], "600 K": [0.042, 0.42, 4.0, 30], "900 K": [0.034, 0.34, 3.3, 25]}}, "undoped_seebeck_coefficient_microvolt_per_K": {"900 K": -392}, "undoped_seebeck_coefficient_with_scattering_by_density_of_states_microvolt_per_K": {"900 K": -810}, "undoped_seebeck_coefficient_by_axis_microvolt_per_K": {"a": {"900 K": -605}, "b": {"900 K": -312}, "c": {"900 K": 61}}, "undoped_conductivity_over_relaxation_time_1e18_per_ohm_m_s": {"900 K": 0.00025}, "undoped_conductivity_over_relaxation_time_by_axis_1e18_per_ohm_m_s": {"a": {"900 K": 0.00045}, "b": {"900 K": 0.00011}, "c": {"900 K": 0.00019}}, "undoped_carriers_of_each_sign_per_cm3": {"900 K": 2800000000000000.0}, "fermi_level_below_the_valence_band_top_eV": {"300 K": [-0.07, -0.01, 0.08, 0.24], "600 K": [-0.22, -0.1, 0.03, 0.23], "900 K": [-0.4, -0.22, -0.04, 0.2]}, "conductivity_mass_in_electron_masses": {"300 K": [0.72, 0.74, 0.84, 1.1], "600 K": [0.9, 0.9, 0.95, 1.2], "900 K": [1.1, 1.1, 1.1, 1.3]}, "seebeck_mass_in_electron_masses": {"300 K": [0.92, 0.99, 1.4, 1.7], "600 K": [1.4, 1.4, 1.5, 1.7], "900 K": [1.5, 1.5, 1.6, 1.6]}, "highest_power_factor_over_relaxation_time_1e10_W_per_m_K2_s": {"300 K": 8.8, "600 K": 23, "900 K": 36}, "doping_at_that_power_factor_per_cm3": {"300 K": 2e+20, "600 K": 4e+20, "900 K": 6e+20}, "seebeck_coefficient_at_that_power_factor_microvolt_per_K": {"300 K": 111, "600 K": 140, "900 K": 160}, "gap_of_these_bands_eV": 1.62}, "ground_state": {"method": "r²SCAN+rVV10", "program": "dft", "energy_above_hull_meV_per_atom": 0, "magnetic_order": "none"}, "notes_on_the_results": {"notes": ["The bands are r²SCAN's, corrected by a fit to HSE06's own levels at 42 k-points. Near the edges the fit misses a point that is left out of it by about 3 meV, on average.", "The bands have a gap of 1.62 eV, against a gap of 1.32 eV in r²SCAN with spin–orbit coupling.", "Within 0.3 eV of their top, the valence bands have maxima at a point near k = (0.04, 0.01, 0) (2 valleys, in one spin–orbit branch), at Γ (one valley, in one spin–orbit branch, 0.01 eV lower), at Γ (one valley, 0.07 eV lower) and at Γ (one valley, 0.23 eV lower). Here k is in the reciprocal axes of the conventional cell. Valleys with a barrier of under 15 meV between them count as one. Where the coupling parts the spins, a valley that is named for a point may lie beside it. Where two bands cross, the interpolation can make the crossing look like a valley.", "The sums count the calculated bands' states within 1.2 eV of the band edges, with BoltzTraP2's limit on the Fermi function's argument (fd._FD_XMAX) set to 60. For the second set, our script finds the mean squared velocity at each energy in bins of 0.005 meV, on up to eight randomly shifted k-meshes.", "BoltzTraP2 interpolated the bands from 318 k-points that symmetry leaves distinct, and misses further points near the edges by about 2 meV. The crystal's lattice planes lie up to 8.6 Å apart, so each k-point near a band edge was put on a line of 16 across the zone, at right angles to those planes. As a check, the sums were repeated with lines of half as many, and with a Fourier series that is smoother from one line to the next, each time with other random shifts. That changes the given tables of Seebeck coefficients and conductivities by 1% or less, with a coefficient's size taken as at least 86 μV/K and at most 500.", "The undoped values hang on the gap, and the coefficient above all on the assumption that electrons and holes have the same relaxation time. At 900 K they hold only for a perfect crystal, since a real one's defects can outnumber so few carriers. At 300 and 600 K so few carriers cross the gap that they aren't given."]}, "run_times": {"this_property": ["r²SCAN single point, 2 runs (10 atoms): 9 s (45 k-points) and 19 s (160 k-points) on 4 vCPUs (AMD EPYC).", "r²SCAN single point with band energies, 3 runs (10 atoms, 45 k-points): from 10 s (bands at 8 k-points) to 23 s (bands at 62 k-points) on 4 vCPUs (AMD EPYC), summing to 44 s.", "r²SCAN+SOC single point with band energies, 6 runs (10 atoms, 45 k-points): from 10 s (bands at 4 k-points) to 35 s (bands at 90 k-points) on 16 vCPUs (AMD EPYC), summing to 1.9 min.", "Gaussian-process model of a hybrid's correction to the bands, 3 runs: 2 s each on 4 vCPUs (AMD EPYC), summing to 6 s.", "HSE06+SOC single point with band energies, 2 runs (10 atoms, 36 k-points, light settings): 2.6 min (bands at 12 k-points) and 2.9 min (bands at 18 k-points) on 16 vCPUs (AMD EPYC).", "r²SCAN+SOC single point with band energies (10 atoms, 45 k-points, bands at 155 k-points): 2.7 min on 16 vCPUs (Intel Xeon).", "BoltzTraP2, band interpolation and Boltzmann transport, 3 runs (10 atoms, 20 bands): from 19 s (318 irreducible k-points) to 27 s (230 irreducible k-points) on 4 vCPUs (AMD EPYC), summing to 73 s.", "BoltzTraP2, band interpolation and search for valleys (10 atoms, 20 bands, 169 irreducible k-points): 4 s on 4 vCPUs (AMD EPYC).", "Together these used 2.9 vCPU-hours."]}}